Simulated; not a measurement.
{"formula": "Co2O(PO4)", "space_group": "I4_1/amd", "property": "magnetic ground state among collinear orders", "method": {"name": "r²SCAN", "program": "dft", "known_error": "On oxides and halides that come out as metals without a U in our tests, it told rightly whether a magnet has a net moment or is an antiferromagnet in 25 of 44, and gave moments to 32 of 38 that have no magnetic order. Its competing phases and elements may have used one too. Put on one zero, their energies agreed within 0.13 meV per atom in nine of ten, but about one magnetic run in fifty ended in another state."}, "notes": ["The moments are spins alone, and a site's is that within a sphere whose radius is about 0.4 of its atom's shortest bond.", "A label such as O2 counts that element's sites, in the structure's order.", "Plain r²SCAN's moments in the antiferromagnetic metals that we tested were about right where the measured ones are large, but 1 to 2 μB too high where those are about 2 μB or less. Plain r²SCAN also gives moments, small or large, to many metals that have no magnetic order.", "Without a U, r²SCAN can turn an insulating oxide or halide with moments into a metal."], "caution": "Some of these results are doubtful; see the notes after them.", "values": {"magnetic_order": "antiferromagnetic", "kind_of_order_is_decided_in_this_method": true, "net_moment_μB_per_formula_unit": 0.0, "site_moments_μB": {"Co": [2.68, -2.68], "O2": [0.08, -0.08]}, "list_of_orders": [{"order": "the ground state's order (spins opposed in none of the Co–Co pairs at 2.66 Å and all at 3.60 Å)", "energy_meV_per_magnetic_atom": -113}, {"order": "spins opposed in half of the Co–Co pairs at 2.66 Å and 3/4 at 3.60 Å", "energy_meV_per_magnetic_atom": -55}, {"order": "spins opposed in none of the Co–Co pairs at 2.66 Å and half at 3.60 Å", "energy_meV_per_magnetic_atom": -53}, {"order": "spins opposed in all of the Co–Co pairs at 2.66 Å and half at 3.60 Å", "energy_meV_per_magnetic_atom": -50}, {"order": "parallel spins", "energy_meV_per_magnetic_atom": 0}]}, "structure": {"origin_choice": 2, "cell": {"a": 5.334, "c": 12.06}, "sites": [["Co", "8c", 0, 0, 0], ["P", "4b", 0, 0.25, 0.375], ["O", "4a", 0, 0.75, 0.125], ["O", "16h", 0, 0.0077, 0.3066]], "relaxed_in": "r²SCAN", "starting_structure": "a calculated one from the Materials Project"}, "ground_state": {"method": "r²SCAN", "program": "dft", "energy_above_hull_meV_per_atom": 27}, "notes_on_the_results": {"notes": ["By their coarse meshes of k-points, the list's energies can be several meV off.", "Learned potentials relaxed some other structures of this formula and put them higher, and DFT didn't calculate them, so one may still be lower.", "Spins are parallel out to 2.67 Å, and opposed in all of the Co–Co pairs at 3.56 Å. The spins form alternating (001) layers, 3.0 Å apart.", "This is the lowest state found from nine collinear starts. The list's distances and energies, per Co, are from rougher runs with fewer k-points, on the structure relaxed from parallel spins. With the two compared states relaxed and with the full k-points, this state lies 122 meV per Co below parallel spins. The list leaves out further states, from −31 up."]}}